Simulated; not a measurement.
{"material": "amorphous Hf₀.₆Be₀.₄O₁.₆ on 4H-SiC", "family": "amorphous insulators on GaN and silicon carbide", "design": {"channel": "4H-SiC", "host": "Hf", "guest": "Be", "share": 0.4, "nitrogen": 0}, "what": "one periodic stack of amorphous Hf₀.₆Be₀.₄O₁.₆ and 4H-SiC(0001), with two interfaces", "formula": "Be16Hf24C120H24O76Si120", "method": "Quenched from the melt with the learned potential PET-MAD, and partly relaxed in r²SCAN with the channel's inner planes held. The barriers use this stack's line-up, HSE06 edges for the channel, and dielectric-dependent PBE0 edges for the vibrating glass. The channel is two mirrored halves, whose backs are capped with hydrogen and face each other across a gap.", "check_against_measurements": {"summary": "Barriers for holes were compared with 18 photoemission values from three groups, mostly of simple oxides on GaN. A change of insulator within one group's values was 0.63 eV off, against 1.03 eV for predicting no change, but among the metal oxides alone it was hardly better than predicting no change. Barriers for electrons failed the same check (1.6 eV off, no better than no change), and oxynitrides, the interface's own dipole and the other properties are unchecked.", "properties": {"barrier for holes": {"bar": "missed, with an error in a change of 0.63 eV, where 0.5 was allowed and predicting no change gives 1.03", "least_change_taken_as_resolved": "0.65 eV"}}, "failed": {"barrier for electrons": "an error in a change of 1.63 eV, against a bar of 0.50 and 1.60 for predicting no change"}}, "known_limit": "Against 12 measured cases on GaN and SiC, ten of this method's conduction edges were within about 0.8 eV, as often high as low. MgO's was about 3 eV too low, and that of an oxide of Al and Ti 1.5 eV too high. So a change in the barrier for electrons between insulators was no better than predicting none.", "caveats": ["By our own rule, a cell is partly crystallised if its cations' strongest Bragg peak is over half a perfect crystal's. Glassy ones have 0.15 to 0.4 of it, and some lie between.", "The hybrid's gaps of these glasses can miss those of real films by about 2 eV either way. Silica's is 9.9 eV against a measured 8.9 (Afanas'ev and Stesmans, 2000), and MgO's barriers on GaN are 2.3 eV for holes and 0.1 for electrons, against a measured 1.2 and 2.8 (Supardan and colleagues, 2019)."], "against_photoemission": "This very pair wasn't compared. In the check's HfO₂ on 4H-SiC, the insulator's conduction edge over the channel's valence edge is 0.23 eV above one group's measured value, and the barrier for holes is 0.57 eV above one group's measured value. This design may miss by another amount.", "quench_ps": 14.1, "partly_crystallised": false, "strongest_bragg_peak_of_the_cations": 0.17, "barriers_ev": {"electrons": 1.071, "holes": 2.114}, "r2scan_gap_at_one_k_point_ev": 2.886, "largest_force_left_ev_angstrom": 0.071, "structure_from_learned_potential": {"lattice_angstrom": [[9.228, 5.328, 0.0], [-9.228, 5.328, 0.0], [0.0, 0.0, 43.192]], "sites_fractional": [["Si", 0.9994, 0.5014, 0.633], ["Si", 0.1653, 0.831, 0.6346], ["Si", 0.9962, 0.9955, 0.6351], ["Si", 0.1694, 0.3414, 0.6363], ["Si", 0.3359, 0.671, 0.6342], ["Si", 0.3352, 0.1688, 0.6368], ["Si", 0.5017, 0.5025, 0.635], ["Si", 0.6687, 0.8389, 0.6347], ["Si", 0.5017, 0.0011, 0.6358], ["Si", 0.6656, 0.3339, 0.6339], ["Si", 0.8311, 0.6644, 0.6337], ["Si", 0.8429, 0.172, 0.6347], ["C", 0.168, 0.667, 0.6197], ["C", 0.3343, 0.0018, 0.6216], ["C", 0.1665, 0.1683, 0.6228], ["C", 0.336, 0.5035, 0.6207], ["C", 0.5014, 0.836, 0.6197], ["C", 0.499, 0.3339, 0.6203], ["C", 0.6665, 0.6698, 0.6205], ["C", 0.835, 0.0026, 0.6199], ["C", 0.6702, 0.1678, 0.6213], ["C", 0.8316, 0.4989, 0.6192], ["C", 0.9998, 0.8324, 0.6195], ["C", 0.0034, 0.3369, 0.6193], ["Si", 0.167, 0.6667, 0.576], ["Si", 0.3335, 0.0005, 0.577], ["Si", 0.1667, 0.167, 0.5774], ["Si", 0.3336, 0.5005, 0.5766], ["Si", 0.5001, 0.8338, 0.5762], ["Si", 0.4994, 0.3331, 0.5764], ["Si", 0.6664, 0.6673, 0.5764], ["Si", 0.8336, 0.0004, 0.5762], ["Si", 0.6673, 0.1666, 0.5767], ["Si", 0.8329, 0.4997, 0.5758], ["Si", 0.0, 0.8333, 0.5762], ["Si", 0.0006, 0.3337, 0.576], ["C", 0.1667, 0.5, 0.5617], ["C", 0.3333, 0.8333, 0.5617], ["C", 0.1667, 1.0, 0.5617], ["C", 0.3333, 0.3333, 0.5617], ["C", 0.5, 0.6667, 0.5617], ["C", 0.5, 0.1667, 0.5617], ["C", 0.6667, 0.5, 0.5617], ["C", 0.8333, 0.8333, 0.5617], ["C", 0.6667, 1.0, 0.5617], ["C", 0.8333, 0.3333, 0.5617], ["C", 0.0, 0.6667, 0.5617], ["C", 0.0, 0.1667, 0.5617], ["Si", 0.1667, 0.5, 0.5179], ["Si", 0.3333, 0.8333, 0.5179], ["Si", 0.1667, 1.0, 0.5179], ["Si", 0.3333, 0.3333, 0.5179], ["Si", 0.5, 0.6667, 0.5179], ["Si", 0.5, 0.1667, 0.5179], ["Si", 0.6667, 0.5, 0.5179], ["Si", 0.8333, 0.8333, 0.5179], ["Si", 0.6667, 1.0, 0.5179], ["Si", 0.8333, 0.3333, 0.5179], ["Si", 0.0, 0.6667, 0.5179], ["Si", 0.0, 0.1667, 0.5179], ["C", 0.1667, 0.6667, 0.5033], ["C", 0.3333, 0.0, 0.5033], ["C", 0.1667, 0.1667, 0.5033], ["C", 0.3333, 0.5, 0.5033], ["C", 0.5, 0.8333, 0.5033], ["C", 0.5, 0.3333, 0.5033], ["C", 0.6667, 0.6667, 0.5033], ["C", 0.8333, 0.0, 0.5033], ["C", 0.6667, 0.1667, 0.5033], ["C", 0.8333, 0.5, 0.5033], ["C", 0.0, 0.8333, 0.5033], ["C", 0.0, 0.3333, 0.5033], ["Si", 0.1667, 0.6667, 0.4596], ["Si", 0.3333, 0.0, 0.4596], ["Si", 0.1667, 0.1667, 0.4596], ["Si", 0.3333, 0.5, 0.4596], ["Si", 0.5, 0.8333, 0.4596], ["Si", 0.5, 0.3333, 0.4596], ["Si", 0.6667, 0.6667, 0.4596], ["Si", 0.8333, 0.0, 0.4596], ["Si", 0.6667, 0.1667, 0.4596], ["Si", 0.8333, 0.5, 0.4596], ["Si", 0.0, 0.8333, 0.4596], ["Si", 0.0, 0.3333, 0.4596], ["C", 1.0, 0.5, 0.4451], ["C", 0.1667, 0.8333, 0.4451], ["C", 0.0, 0.0, 0.4451], ["C", 0.1667, 0.3333, 0.4451], ["C", 0.3333, 0.6667, 0.4451], ["C", 0.3333, 0.1667, 0.4451], ["C", 0.5, 0.5, 0.4451], ["C", 0.6667, 0.8333, 0.4451], ["C", 0.5, 1.0, 0.4451], ["C", 0.6667, 0.3333, 0.4451], ["C", 0.8333, 0.6667, 0.4451], ["C", 0.8333, 0.1667, 0.4451], ["Si", 1.0, 0.5, 0.4013], ["Si", 0.1667, 0.8333, 0.4013], ["Si", 0.0, 0.0, 0.4013], ["Si", 0.1667, 0.3333, 0.4013], ["Si", 0.3333, 0.6667, 0.4013], ["Si", 0.3333, 0.1667, 0.4013], ["Si", 0.5, 0.5, 0.4013], ["Si", 0.6667, 0.8333, 0.4013], ["Si", 0.5, 1.0, 0.4013], ["Si", 0.6667, 0.3333, 0.4013], ["Si", 0.8333, 0.6667, 0.4013], ["Si", 0.8333, 0.1667, 0.4013], ["C", 0.1667, 0.6667, 0.3867], ["C", 0.3333, 0.0, 0.3867], ["C", 0.1667, 0.1667, 0.3867], ["C", 0.3333, 0.5, 0.3867], ["C", 0.5, 0.8333, 0.3867], ["C", 0.5, 0.3333, 0.3867], ["C", 0.6667, 0.6667, 0.3867], ["C", 0.8333, 0.0, 0.3867], ["C", 0.6667, 0.1667, 0.3867], ["C", 0.8333, 0.5, 0.3867], ["C", 0.0, 0.8333, 0.3867], ["C", 0.0, 0.3333, 0.3867], ["H", 0.1667, 0.6667, 0.3619], ["H", 0.3333, 0.0, 0.3619], ["H", 0.1667, 0.1667, 0.3619], ["H", 0.3333, 0.5, 0.3619], ["H", 0.5, 0.8333, 0.3619], ["H", 0.5, 0.3333, 0.3619], ["H", 0.6667, 0.6667, 0.3619], ["H", 0.8333, 0.0, 0.3619], ["H", 0.6667, 0.1667, 0.3619], ["H", 0.8333, 0.5, 0.3619], ["H", 0.0, 0.8333, 0.3619], ["H", 0.0, 0.3333, 0.3619], ["Si", 0.0002, 0.5066, 0.9992], ["Si", 0.1656, 0.8354, 0.9998], ["Si", 0.9968, 0.001, 0.9989], ["Si", 0.166, 0.3355, 0.0006], ["Si", 0.332, 0.6722, 0.9997], ["Si", 0.328, 0.1647, 0.0004], ["Si", 0.4971, 0.4993, 0.9985], ["Si", 0.6653, 0.835, 0.9998], ["Si", 0.5015, 0.0041, 0.9992], ["Si", 0.6621, 0.3332, 0.0033], ["Si", 0.8281, 0.6616, 0.0008], ["Si", 0.83, 0.1743, 0.9981], ["C", 0.1662, 0.6706, 0.0148], ["C", 0.3331, 0.0006, 0.0141], ["C", 0.1626, 0.1657, 0.0147], ["C", 0.3338, 0.5041, 0.0135], ["C", 0.5007, 0.8371, 0.014], ["C", 0.4937, 0.3334, 0.0149], ["C", 0.6635, 0.6666, 0.0141], ["C", 0.8317, 0.0042, 0.0129], ["C", 0.6641, 0.1674, 0.0154], ["C", 0.8315, 0.4998, 0.0154], ["C", 0.9962, 0.8327, 0.0134], ["C", 0.9989, 0.3372, 0.0134], ["Si", 0.1667, 0.6673, 0.0583], ["Si", 0.3336, 1.0, 0.0581], ["Si", 0.1656, 0.1661, 0.0583], ["Si", 0.3339, 0.501, 0.0579], ["Si", 0.5003, 0.8342, 0.058], ["Si", 0.4983, 0.3334, 0.0585], ["Si", 0.6657, 0.6665, 0.0581], ["Si", 0.8333, 0.0012, 0.0576], ["Si", 0.6662, 0.1662, 0.0586], ["Si", 0.8336, 0.5003, 0.0588], ["Si", 0.9994, 0.8333, 0.0579], ["Si", 0.9995, 0.3339, 0.0577], ["C", 0.1667, 0.5, 0.0727], ["C", 0.3333, 0.8333, 0.0727], ["C", 0.1667, 1.0, 0.0727], ["C", 0.3333, 0.3333, 0.0727], ["C", 0.5, 0.6667, 0.0727], ["C", 0.5, 0.1667, 0.0727], ["C", 0.6667, 0.5, 0.0727], ["C", 0.8333, 0.8333, 0.0727], ["C", 0.6667, 1.0, 0.0727], ["C", 0.8333, 0.3333, 0.0727], ["C", 0.0, 0.6667, 0.0727], ["C", 0.0, 0.1667, 0.0727], ["Si", 0.1667, 0.5, 0.1166], ["Si", 0.3333, 0.8333, 0.1166], ["Si", 0.1667, 1.0, 0.1166], ["Si", 0.3333, 0.3333, 0.1166], ["Si", 0.5, 0.6667, 0.1166], ["Si", 0.5, 0.1667, 0.1166], ["Si", 0.6667, 0.5, 0.1166], ["Si", 0.8333, 0.8333, 0.1166], ["Si", 0.6667, 1.0, 0.1166], ["Si", 0.8333, 0.3333, 0.1166], ["Si", 0.0, 0.6667, 0.1166], ["Si", 0.0, 0.1667, 0.1166], ["C", 0.1667, 0.6667, 0.1312], ["C", 0.3333, 0.0, 0.1312], ["C", 0.1667, 0.1667, 0.1312], ["C", 0.3333, 0.5, 0.1312], ["C", 0.5, 0.8333, 0.1312], ["C", 0.5, 0.3333, 0.1312], ["C", 0.6667, 0.6667, 0.1312], ["C", 0.8333, 0.0, 0.1312], ["C", 0.6667, 0.1667, 0.1312], ["C", 0.8333, 0.5, 0.1312], ["C", 0.0, 0.8333, 0.1312], ["C", 0.0, 0.3333, 0.1312], ["Si", 0.1667, 0.6667, 0.1749], ["Si", 0.3333, 0.0, 0.1749], ["Si", 0.1667, 0.1667, 0.1749], ["Si", 0.3333, 0.5, 0.1749], ["Si", 0.5, 0.8333, 0.1749], ["Si", 0.5, 0.3333, 0.1749], ["Si", 0.6667, 0.6667, 0.1749], ["Si", 0.8333, 0.0, 0.1749], ["Si", 0.6667, 0.1667, 0.1749], ["Si", 0.8333, 0.5, 0.1749], ["Si", 0.0, 0.8333, 0.1749], ["Si", 0.0, 0.3333, 0.1749], ["C", 1.0, 0.5, 0.1893], ["C", 0.1667, 0.8333, 0.1893], ["C", 0.0, 0.0, 0.1893], ["C", 0.1667, 0.3333, 0.1893], ["C", 0.3333, 0.6667, 0.1893], ["C", 0.3333, 0.1667, 0.1893], ["C", 0.5, 0.5, 0.1893], ["C", 0.6667, 0.8333, 0.1893], ["C", 0.5, 1.0, 0.1893], ["C", 0.6667, 0.3333, 0.1893], ["C", 0.8333, 0.6667, 0.1893], ["C", 0.8333, 0.1667, 0.1893], ["Si", 1.0, 0.5, 0.2332], ["Si", 0.1667, 0.8333, 0.2332], ["Si", 0.0, 0.0, 0.2332], ["Si", 0.1667, 0.3333, 0.2332], ["Si", 0.3333, 0.6667, 0.2332], ["Si", 0.3333, 0.1667, 0.2332], ["Si", 0.5, 0.5, 0.2332], ["Si", 0.6667, 0.8333, 0.2332], ["Si", 0.5, 1.0, 0.2332], ["Si", 0.6667, 0.3333, 0.2332], ["Si", 0.8333, 0.6667, 0.2332], ["Si", 0.8333, 0.1667, 0.2332], ["C", 0.1667, 0.6667, 0.2478], ["C", 0.3333, 0.0, 0.2478], ["C", 0.1667, 0.1667, 0.2478], ["C", 0.3333, 0.5, 0.2478], ["C", 0.5, 0.8333, 0.2478], ["C", 0.5, 0.3333, 0.2478], ["C", 0.6667, 0.6667, 0.2478], ["C", 0.8333, 0.0, 0.2478], ["C", 0.6667, 0.1667, 0.2478], ["C", 0.8333, 0.5, 0.2478], ["C", 0.0, 0.8333, 0.2478], ["C", 0.0, 0.3333, 0.2478], ["H", 0.1667, 0.6667, 0.2726], ["H", 0.3333, 0.0, 0.2726], ["H", 0.1667, 0.1667, 0.2726], ["H", 0.3333, 0.5, 0.2726], ["H", 0.5, 0.8333, 0.2726], ["H", 0.5, 0.3333, 0.2726], ["H", 0.6667, 0.6667, 0.2726], ["H", 0.8333, 0.0, 0.2726], ["H", 0.6667, 0.1667, 0.2726], ["H", 0.8333, 0.5, 0.2726], ["H", 0.0, 0.8333, 0.2726], ["H", 0.0, 0.3333, 0.2726], ["O", 0.3506, 0.3006, 0.7912], ["Hf", 0.3145, 0.8716, 0.8184], ["Be", 0.2855, 0.915, 0.7274], ["Hf", 0.6729, 0.2104, 0.9316], ["Hf", 0.6271, 0.961, 0.7883], ["O", 0.1646, 0.6636, 0.8039], ["O", 0.6522, 0.3374, 0.9657], ["O", 0.3241, 0.5762, 0.7338], ["O", 0.861, 0.8576, 0.7282], ["O", 0.0183, 0.0112, 0.8339], ["O", 0.8963, 0.9161, 0.8952], ["O", 0.6728, 0.993, 0.9073], ["O", 0.0979, 0.1029, 0.7728], ["O", 0.5125, 0.1161, 0.8952], ["O", 0.1697, 0.8483, 0.9611], ["Hf", 0.6487, 0.0959, 0.862], ["O", 0.8264, 0.6547, 0.6712], ["O", 0.4815, 0.7428, 0.7777], ["Hf", 0.3341, 0.0846, 0.8719], ["O", 0.793, 0.6428, 0.848], ["O", 0.4475, 0.9755, 0.781], ["O", 0.6475, 0.3146, 0.8483], ["O", 0.7125, 0.1462, 0.717], ["Hf", 0.1632, 0.1928, 0.9314], ["Be", 0.6212, 0.577, 0.8358], ["O", 0.3519, 0.181, 0.6754], ["O", 0.6832, 0.1399, 0.8157], ["O", 0.8067, 0.2857, 0.894], ["O", 0.9735, 0.6856, 0.8971], ["Be", 0.2941, 0.0989, 0.7077], ["Be", 0.503, 0.834, 0.6851], ["O", 0.7799, 0.0064, 0.7564], ["O", 0.9718, 0.2189, 0.8125], ["Be", 0.8899, 0.0583, 0.8306], ["O", 0.8118, 0.1913, 0.9611], ["O", 0.4577, 0.6465, 0.9132], ["Hf", 0.825, 0.3507, 0.7031], ["O", 0.9933, 0.9951, 0.9601], ["Be", 0.3385, 0.393, 0.8704], ["O", 0.5855, 0.2864, 0.7834], ["Hf", 0.4802, 0.8339, 0.9293], ["O", 0.2086, 0.0378, 0.9113], ["Be", 0.5454, 0.0337, 0.7114], ["O", 0.5126, 0.0131, 0.9603], ["O", 0.8066, 0.6428, 0.9623], ["Hf", 0.7879, 0.4704, 0.8752], ["Hf", 0.5148, 0.3715, 0.7043], ["O", 0.5027, 0.9845, 0.6735], ["Hf", 0.1738, 0.2354, 0.8175], ["O", 0.9942, 0.4987, 0.6709], ["Hf", 0.0227, 0.347, 0.8811], ["O", 0.6613, 0.8563, 0.6729], ["O", 0.2089, 0.4331, 0.7928], ["Hf", 0.9686, 0.8314, 0.8629], ["O", 0.5052, 0.4957, 0.6731], ["O", 0.0026, 0.6419, 0.723], ["O", 0.4239, 0.0695, 0.7257], ["O", 0.0239, 0.1535, 0.7177], ["Be", 0.0489, 0.2827, 0.697], ["O", 0.8841, 0.7211, 0.7773], ["O", 0.3215, 0.3676, 0.9093], ["O", 0.5003, 0.5302, 0.8606], ["Hf", 0.1729, 0.5912, 0.7059], ["Be", 0.5909, 0.2254, 0.8167], ["O", 0.5957, 0.5608, 0.8006], ["Be", 0.1438, 0.1662, 0.7392], ["O", 0.0214, 0.3913, 0.7199], ["O", 0.8731, 0.1859, 0.673], ["O", 0.1717, 0.3669, 0.6737], ["O", 0.7716, 0.9175, 0.8107], ["Hf", 0.9784, 0.8022, 0.6984], ["O", 0.9572, 0.4551, 0.8496], ["Hf", 0.1171, 0.6712, 0.9268], ["O", 0.1504, 0.8153, 0.6721], ["Be", 0.8475, 0.0415, 0.8949], ["O", 0.5296, 0.874, 0.7208], ["O", 0.1774, 0.332, 0.9633], ["O", 0.3353, 0.6911, 0.9623], ["O", 0.1636, 0.9522, 0.7224], ["Hf", 0.0258, 0.4324, 0.8078], ["Be", 0.2491, 0.9973, 0.9436], ["Hf", 0.8077, 0.0069, 0.7083], ["O", 0.2609, 0.7675, 0.7384], ["O", 0.3071, 0.1439, 0.9623], ["Be", 0.4061, 0.5007, 0.9318], ["O", 0.1827, 0.8869, 0.8539], ["Be", 0.5535, 0.6181, 0.8905], ["O", 0.9072, 0.4878, 0.7804], ["Hf", 0.7052, 0.4963, 0.7711], ["O", 0.666, 0.8303, 0.9609], ["O", 0.6905, 0.6497, 0.9074], ["Hf", 0.4084, 0.5244, 0.7731], ["Hf", 0.9026, 0.9235, 0.7748], ["O", 0.8382, 0.0943, 0.8614], ["O", 0.0064, 0.5361, 0.9624], ["O", 0.187, 0.3805, 0.8532], ["Hf", 0.0654, 0.7083, 0.7681], ["O", 0.708, 0.415, 0.7274], ["O", 0.9955, 0.1798, 0.9091], ["Hf", 0.8104, 0.8022, 0.9351], ["O", 0.3458, 0.6904, 0.6729], ["O", 0.3154, 0.2283, 0.7313], ["Be", 0.6554, 0.4734, 0.9458], ["O", 0.2978, 0.235, 0.8571], ["O", 0.6607, 0.333, 0.6724], ["Be", 0.4123, 0.7513, 0.7434], ["O", 0.9687, 0.9664, 0.6726], ["O", 0.6761, 0.4057, 0.9148], ["O", 0.3108, 0.8263, 0.9109], ["O", 0.4076, 0.1016, 0.825], ["O", 0.5435, 0.4984, 0.7428], ["O", 0.5065, 0.4912, 0.9597], ["Hf", 0.3699, 0.1312, 0.7738], ["O", 0.1218, 0.51, 0.9072], ["O", 0.1898, 0.9152, 0.7853], ["O", 0.4872, 0.9041, 0.844]]}, "structure_after_r2scan": {"lattice_angstrom": [[9.228, 5.328, 0.0], [-9.228, 5.328, 0.0], [0.0, 0.0, 43.192]], "sites_fractional": [["Si", 0.0001, 0.4992, 0.6331], ["Si", 0.1659, 0.8293, 0.6342], ["Si", 0.9962, 0.9927, 0.6352], ["Si", 0.1696, 0.3392, 0.6363], ["Si", 0.3363, 0.6686, 0.6338], ["Si", 0.336, 0.1663, 0.6368], ["Si", 0.5023, 0.5, 0.635], ["Si", 0.6692, 0.8361, 0.6343], ["Si", 0.5023, 0.9987, 0.6357], ["Si", 0.6666, 0.3319, 0.6339], ["Si", 0.8319, 0.6624, 0.6336], ["Si", 0.8433, 0.1692, 0.6346], ["C", 0.1684, 0.6652, 0.6196], ["C", 0.335, 0.9999, 0.6215], ["C", 0.1669, 0.1663, 0.6232], ["C", 0.3365, 0.5012, 0.6207], ["C", 0.5019, 0.834, 0.6195], ["C", 0.4998, 0.3319, 0.6203], ["C", 0.667, 0.6675, 0.6204], ["C", 0.8355, 0.0005, 0.6198], ["C", 0.6706, 0.1658, 0.6214], ["C", 0.8325, 0.4972, 0.6192], ["C", 0.0003, 0.8306, 0.6193], ["C", 0.0038, 0.3348, 0.6193], ["Si", 0.167, 0.6663, 0.576], ["Si", 0.3336, 0.0002, 0.577], ["Si", 0.1667, 0.1665, 0.5775], ["Si", 0.3337, 0.5001, 0.5766], ["Si", 0.5002, 0.8334, 0.5761], ["Si", 0.4996, 0.3328, 0.5765], ["Si", 0.6664, 0.6669, 0.5764], ["Si", 0.8337, 0.0001, 0.5762], ["Si", 0.6675, 0.1662, 0.5768], ["Si", 0.8331, 0.4993, 0.5759], ["Si", 0.0, 0.8329, 0.5761], ["Si", 0.0007, 0.3334, 0.5761], ["C", 0.1667, 0.5, 0.5617], ["C", 0.3333, 0.8333, 0.5617], ["C", 0.1667, 1.0, 0.5617], ["C", 0.3333, 0.3333, 0.5617], ["C", 0.5, 0.6667, 0.5617], ["C", 0.5, 0.1667, 0.5617], ["C", 0.6667, 0.5, 0.5617], ["C", 0.8333, 0.8333, 0.5617], ["C", 0.6667, 1.0, 0.5617], ["C", 0.8333, 0.3333, 0.5617], ["C", 0.0, 0.6667, 0.5617], ["C", 0.0, 0.1667, 0.5617], ["Si", 0.1667, 0.5, 0.5179], ["Si", 0.3333, 0.8333, 0.5179], ["Si", 0.1667, 1.0, 0.5179], ["Si", 0.3333, 0.3333, 0.5179], ["Si", 0.5, 0.6667, 0.5179], ["Si", 0.5, 0.1667, 0.5179], ["Si", 0.6667, 0.5, 0.5179], ["Si", 0.8333, 0.8333, 0.5179], ["Si", 0.6667, 1.0, 0.5179], ["Si", 0.8333, 0.3333, 0.5179], ["Si", 0.0, 0.6667, 0.5179], ["Si", 0.0, 0.1667, 0.5179], ["C", 0.1667, 0.6667, 0.5033], ["C", 0.3333, 0.0, 0.5033], ["C", 0.1667, 0.1667, 0.5033], ["C", 0.3333, 0.5, 0.5033], ["C", 0.5, 0.8333, 0.5033], ["C", 0.5, 0.3333, 0.5033], ["C", 0.6667, 0.6667, 0.5033], ["C", 0.8333, 0.0, 0.5033], ["C", 0.6667, 0.1667, 0.5033], ["C", 0.8333, 0.5, 0.5033], ["C", 0.0, 0.8333, 0.5033], ["C", 0.0, 0.3333, 0.5033], ["Si", 0.1667, 0.6667, 0.4596], ["Si", 0.3333, 0.0, 0.4596], ["Si", 0.1667, 0.1667, 0.4596], ["Si", 0.3333, 0.5, 0.4596], ["Si", 0.5, 0.8333, 0.4596], ["Si", 0.5, 0.3333, 0.4596], ["Si", 0.6667, 0.6667, 0.4596], ["Si", 0.8333, 0.0, 0.4596], ["Si", 0.6667, 0.1667, 0.4596], ["Si", 0.8333, 0.5, 0.4596], ["Si", 0.0, 0.8333, 0.4596], ["Si", 0.0, 0.3333, 0.4596], ["C", 1.0, 0.5, 0.4451], ["C", 0.1667, 0.8333, 0.4451], ["C", 0.0, 0.0, 0.4451], ["C", 0.1667, 0.3333, 0.4451], ["C", 0.3333, 0.6667, 0.4451], ["C", 0.3333, 0.1667, 0.4451], ["C", 0.5, 0.5, 0.4451], ["C", 0.6667, 0.8333, 0.4451], ["C", 0.5, 1.0, 0.4451], ["C", 0.6667, 0.3333, 0.4451], ["C", 0.8333, 0.6667, 0.4451], ["C", 0.8333, 0.1667, 0.4451], ["Si", 1.0, 0.5, 0.4013], ["Si", 0.1667, 0.8333, 0.4013], ["Si", 0.0, 0.0, 0.4013], ["Si", 0.1667, 0.3333, 0.4013], ["Si", 0.3333, 0.6667, 0.4013], ["Si", 0.3333, 0.1667, 0.4013], ["Si", 0.5, 0.5, 0.4013], ["Si", 0.6667, 0.8333, 0.4013], ["Si", 0.5, 1.0, 0.4013], ["Si", 0.6667, 0.3333, 0.4013], ["Si", 0.8333, 0.6667, 0.4013], ["Si", 0.8333, 0.1667, 0.4013], ["C", 0.1667, 0.6667, 0.3867], ["C", 0.3333, 0.0, 0.3867], ["C", 0.1667, 0.1667, 0.3867], ["C", 0.3333, 0.5, 0.3867], ["C", 0.5, 0.8333, 0.3867], ["C", 0.5, 0.3333, 0.3867], ["C", 0.6667, 0.6667, 0.3867], ["C", 0.8333, 0.0, 0.3867], ["C", 0.6667, 0.1667, 0.3867], ["C", 0.8333, 0.5, 0.3867], ["C", 0.0, 0.8333, 0.3867], ["C", 0.0, 0.3333, 0.3867], ["H", 0.1667, 0.6667, 0.3619], ["H", 0.3333, 0.0, 0.3619], ["H", 0.1667, 0.1667, 0.3619], ["H", 0.3333, 0.5, 0.3619], ["H", 0.5, 0.8333, 0.3619], ["H", 0.5, 0.3333, 0.3619], ["H", 0.6667, 0.6667, 0.3619], ["H", 0.8333, 0.0, 0.3619], ["H", 0.6667, 0.1667, 0.3619], ["H", 0.8333, 0.5, 0.3619], ["H", 0.0, 0.8333, 0.3619], ["H", 0.0, 0.3333, 0.3619], ["Si", 0.0, 0.5044, 0.9992], ["Si", 0.1658, 0.8335, 0.9997], ["Si", 0.997, 0.9992, 0.999], ["Si", 0.1664, 0.3338, 0.0004], ["Si", 0.3312, 0.6699, 0.9994], ["Si", 0.3284, 0.1629, 0.0006], ["Si", 0.498, 0.4978, 0.9985], ["Si", 0.6645, 0.833, 0.0001], ["Si", 0.5021, 0.0028, 0.999], ["Si", 0.6627, 0.3323, 0.0029], ["Si", 0.8291, 0.661, 0.0008], ["Si", 0.8306, 0.1725, 0.9981], ["C", 0.1661, 0.6688, 0.0147], ["C", 0.3335, 0.9991, 0.0141], ["C", 0.1631, 0.1646, 0.0147], ["C", 0.3339, 0.5026, 0.0133], ["C", 0.4998, 0.8351, 0.0139], ["C", 0.4944, 0.3319, 0.0148], ["C", 0.664, 0.6654, 0.0142], ["C", 0.8316, 0.0025, 0.0129], ["C", 0.6646, 0.1666, 0.0152], ["C", 0.8318, 0.4987, 0.0153], ["C", 0.9971, 0.8317, 0.0135], ["C", 0.9995, 0.3357, 0.0133], ["Si", 0.1666, 0.667, 0.0581], ["Si", 0.3337, 0.9996, 0.0581], ["Si", 0.1656, 0.1658, 0.0583], ["Si", 0.3339, 0.5008, 0.0577], ["Si", 0.5, 0.8338, 0.058], ["Si", 0.4983, 0.3331, 0.0584], ["Si", 0.6657, 0.6661, 0.0581], ["Si", 0.8332, 0.0009, 0.0575], ["Si", 0.6662, 0.166, 0.0585], ["Si", 0.8336, 0.5, 0.0586], ["Si", 0.9995, 0.8329, 0.0579], ["Si", 0.9996, 0.3337, 0.0576], ["C", 0.1667, 0.5, 0.0727], ["C", 0.3333, 0.8333, 0.0727], ["C", 0.1667, 1.0, 0.0727], ["C", 0.3333, 0.3333, 0.0727], ["C", 0.5, 0.6667, 0.0727], ["C", 0.5, 0.1667, 0.0727], ["C", 0.6667, 0.5, 0.0727], ["C", 0.8333, 0.8333, 0.0727], ["C", 0.6667, 1.0, 0.0727], ["C", 0.8333, 0.3333, 0.0727], ["C", 0.0, 0.6667, 0.0727], ["C", 0.0, 0.1667, 0.0727], ["Si", 0.1667, 0.5, 0.1166], ["Si", 0.3333, 0.8333, 0.1166], ["Si", 0.1667, 1.0, 0.1166], ["Si", 0.3333, 0.3333, 0.1166], ["Si", 0.5, 0.6667, 0.1166], ["Si", 0.5, 0.1667, 0.1166], ["Si", 0.6667, 0.5, 0.1166], ["Si", 0.8333, 0.8333, 0.1166], ["Si", 0.6667, 1.0, 0.1166], ["Si", 0.8333, 0.3333, 0.1166], ["Si", 0.0, 0.6667, 0.1166], ["Si", 0.0, 0.1667, 0.1166], ["C", 0.1667, 0.6667, 0.1312], ["C", 0.3333, 0.0, 0.1312], ["C", 0.1667, 0.1667, 0.1312], ["C", 0.3333, 0.5, 0.1312], ["C", 0.5, 0.8333, 0.1312], ["C", 0.5, 0.3333, 0.1312], ["C", 0.6667, 0.6667, 0.1312], ["C", 0.8333, 0.0, 0.1312], ["C", 0.6667, 0.1667, 0.1312], ["C", 0.8333, 0.5, 0.1312], ["C", 0.0, 0.8333, 0.1312], ["C", 0.0, 0.3333, 0.1312], ["Si", 0.1667, 0.6667, 0.1749], ["Si", 0.3333, 0.0, 0.1749], ["Si", 0.1667, 0.1667, 0.1749], ["Si", 0.3333, 0.5, 0.1749], ["Si", 0.5, 0.8333, 0.1749], ["Si", 0.5, 0.3333, 0.1749], ["Si", 0.6667, 0.6667, 0.1749], ["Si", 0.8333, 0.0, 0.1749], ["Si", 0.6667, 0.1667, 0.1749], ["Si", 0.8333, 0.5, 0.1749], ["Si", 0.0, 0.8333, 0.1749], ["Si", 0.0, 0.3333, 0.1749], ["C", 1.0, 0.5, 0.1893], ["C", 0.1667, 0.8333, 0.1893], ["C", 0.0, 0.0, 0.1893], ["C", 0.1667, 0.3333, 0.1893], ["C", 0.3333, 0.6667, 0.1893], ["C", 0.3333, 0.1667, 0.1893], ["C", 0.5, 0.5, 0.1893], ["C", 0.6667, 0.8333, 0.1893], ["C", 0.5, 1.0, 0.1893], ["C", 0.6667, 0.3333, 0.1893], ["C", 0.8333, 0.6667, 0.1893], ["C", 0.8333, 0.1667, 0.1893], ["Si", 1.0, 0.5, 0.2332], ["Si", 0.1667, 0.8333, 0.2332], ["Si", 0.0, 0.0, 0.2332], ["Si", 0.1667, 0.3333, 0.2332], ["Si", 0.3333, 0.6667, 0.2332], ["Si", 0.3333, 0.1667, 0.2332], ["Si", 0.5, 0.5, 0.2332], ["Si", 0.6667, 0.8333, 0.2332], ["Si", 0.5, 1.0, 0.2332], ["Si", 0.6667, 0.3333, 0.2332], ["Si", 0.8333, 0.6667, 0.2332], ["Si", 0.8333, 0.1667, 0.2332], ["C", 0.1667, 0.6667, 0.2478], ["C", 0.3333, 0.0, 0.2478], ["C", 0.1667, 0.1667, 0.2478], ["C", 0.3333, 0.5, 0.2478], ["C", 0.5, 0.8333, 0.2478], ["C", 0.5, 0.3333, 0.2478], ["C", 0.6667, 0.6667, 0.2478], ["C", 0.8333, 0.0, 0.2478], ["C", 0.6667, 0.1667, 0.2478], ["C", 0.8333, 0.5, 0.2478], ["C", 0.0, 0.8333, 0.2478], ["C", 0.0, 0.3333, 0.2478], ["H", 0.1667, 0.6667, 0.2726], ["H", 0.3333, 0.0, 0.2726], ["H", 0.1667, 0.1667, 0.2726], ["H", 0.3333, 0.5, 0.2726], ["H", 0.5, 0.8333, 0.2726], ["H", 0.5, 0.3333, 0.2726], ["H", 0.6667, 0.6667, 0.2726], ["H", 0.8333, 0.0, 0.2726], ["H", 0.6667, 0.1667, 0.2726], ["H", 0.8333, 0.5, 0.2726], ["H", 0.0, 0.8333, 0.2726], ["H", 0.0, 0.3333, 0.2726], ["O", 0.3546, 0.2869, 0.7914], ["Hf", 0.3212, 0.862, 0.8185], ["Be", 0.2873, 0.9064, 0.7269], ["Hf", 0.6775, 0.2096, 0.9318], ["Hf", 0.6317, 0.9515, 0.7903], ["O", 0.1713, 0.6547, 0.8039], ["O", 0.6537, 0.3363, 0.9653], ["O", 0.3283, 0.5678, 0.7336], ["O", 0.8618, 0.8497, 0.7278], ["O", 0.0286, 0.0069, 0.8353], ["O", 0.9014, 0.9074, 0.8951], ["O", 0.6792, 0.9776, 0.9064], ["O", 0.0989, 0.0916, 0.7726], ["O", 0.5208, 0.1072, 0.8948], ["O", 0.1721, 0.8442, 0.961], ["Hf", 0.6577, 0.089, 0.8615], ["O", 0.8278, 0.6515, 0.671], ["O", 0.4861, 0.7351, 0.7771], ["Hf", 0.341, 0.0784, 0.8722], ["O", 0.8004, 0.6379, 0.8479], ["O", 0.4559, 0.9696, 0.781], ["O", 0.6573, 0.3129, 0.8479], ["O", 0.7146, 0.1397, 0.717], ["Hf", 0.1684, 0.1888, 0.9317], ["Be", 0.6282, 0.5712, 0.836], ["O", 0.3546, 0.1765, 0.6754], ["O", 0.6952, 0.1389, 0.8158], ["O", 0.8129, 0.2786, 0.8941], ["O", 0.9829, 0.6761, 0.8962], ["Be", 0.2984, 0.0935, 0.7079], ["Be", 0.5042, 0.8294, 0.6845], ["O", 0.7786, 0.9948, 0.7566], ["O", 0.9789, 0.21, 0.8126], ["Be", 0.9001, 0.051, 0.8308], ["O", 0.8142, 0.1878, 0.961], ["O", 0.4609, 0.6418, 0.9131], ["Hf", 0.8278, 0.3448, 0.7031], ["O", 0.9935, 0.9912, 0.9603], ["Be", 0.3458, 0.387, 0.8705], ["O", 0.5914, 0.2785, 0.7837], ["Hf", 0.4852, 0.8303, 0.9291], ["O", 0.2138, 0.0324, 0.9114], ["Be", 0.5482, 0.0266, 0.7113], ["O", 0.5141, 0.0107, 0.96], ["O", 0.8095, 0.6441, 0.9622], ["Hf", 0.7984, 0.4657, 0.875], ["Hf", 0.5179, 0.3671, 0.7038], ["O", 0.5042, 0.9799, 0.6734], ["Hf", 0.181, 0.2277, 0.8178], ["O", 0.9958, 0.495, 0.671], ["Hf", 0.03, 0.3395, 0.8813], ["O", 0.662, 0.8517, 0.6725], ["O", 0.2158, 0.4239, 0.7929], ["Hf", 0.9765, 0.8242, 0.8634], ["O", 0.5056, 0.4916, 0.6731], ["O", 0.005, 0.6345, 0.723], ["O", 0.4266, 0.0613, 0.7256], ["O", 0.0263, 0.146, 0.7177], ["Be", 0.0501, 0.2747, 0.6971], ["O", 0.8901, 0.7134, 0.7766], ["O", 0.3261, 0.3626, 0.9093], ["O", 0.5076, 0.5249, 0.861], ["Hf", 0.1768, 0.5807, 0.7054], ["Be", 0.599, 0.22, 0.8172], ["O", 0.6002, 0.5524, 0.8007], ["Be", 0.1465, 0.157, 0.7393], ["O", 0.023, 0.3829, 0.7199], ["O", 0.8748, 0.1811, 0.6729], ["O", 0.1722, 0.3653, 0.6738], ["O", 0.7817, 0.9104, 0.8112], ["Hf", 0.981, 0.7953, 0.6982], ["O", 0.9648, 0.4456, 0.8495], ["Hf", 0.1253, 0.6646, 0.9272], ["O", 0.1514, 0.8136, 0.6716], ["Be", 0.8547, 0.0331, 0.8943], ["O", 0.5315, 0.8663, 0.7201], ["O", 0.179, 0.3278, 0.9631], ["O", 0.3327, 0.6875, 0.9617], ["O", 0.1674, 0.9464, 0.7222], ["Hf", 0.0311, 0.4225, 0.8075], ["Be", 0.2511, 0.9932, 0.944], ["Hf", 0.8081, 0.9984, 0.7082], ["O", 0.2646, 0.7591, 0.7377], ["O", 0.3075, 0.1399, 0.9625], ["Be", 0.4093, 0.4965, 0.9317], ["O", 0.192, 0.8807, 0.8536], ["Be", 0.5594, 0.614, 0.8907], ["O", 0.9129, 0.4792, 0.7803], ["Hf", 0.7105, 0.4884, 0.771], ["O", 0.6628, 0.8267, 0.9613], ["O", 0.6943, 0.6449, 0.9085], ["Hf", 0.4143, 0.5182, 0.773], ["Hf", 0.9042, 0.9145, 0.7741], ["O", 0.8464, 0.0885, 0.8612], ["O", 0.0057, 0.5311, 0.9623], ["O", 0.1945, 0.3738, 0.8536], ["Hf", 0.0708, 0.6996, 0.7682], ["O", 0.7096, 0.4069, 0.7275], ["O", 1.0, 0.1708, 0.909], ["Hf", 0.8099, 0.8027, 0.9357], ["O", 0.3473, 0.6866, 0.6725], ["O", 0.3189, 0.2213, 0.7313], ["Be", 0.662, 0.4751, 0.9449], ["O", 0.309, 0.2306, 0.8571], ["O", 0.6633, 0.3299, 0.6724], ["Be", 0.4169, 0.7441, 0.7431], ["O", 0.9675, 0.9597, 0.6725], ["O", 0.6845, 0.4031, 0.9144], ["O", 0.3159, 0.8205, 0.9099], ["O", 0.4204, 0.0925, 0.8265], ["O", 0.548, 0.4913, 0.7428], ["O", 0.5086, 0.4894, 0.9597], ["Hf", 0.38, 0.1233, 0.7735], ["O", 0.1273, 0.502, 0.9077], ["O", 0.1996, 0.9072, 0.7853], ["O", 0.5061, 0.8945, 0.8401]]}, "definitions": "The barrier for holes is the channel's valence edge less the insulator's, and that for electrons is the insulator's conduction edge less the channel's. By our own rule, the glass's valence edge passes over one filled level for every 20 anions, which in oxides usually puts it 0.2 to 0.7 eV under the highest, and with nitrogen can put it further. Its conduction edge passes over up to as many empty levels that are spread over fewer than ten atoms.", "run_times": ["r²SCAN and HSE06 on the channel's crystal (8 atoms): 8 s on 16 vCPUs (Intel Xeon).", "melt, quench and vibrations of the glass with PET-MAD, 6 runs (112 atoms): 1,056 to 1,323 s each on 4 vCPUs (Intel Xeon).", "r²SCAN relaxation of the glass in the DFT code, 6 runs (112 atoms): 329 to 565 s each on 16 vCPUs (Intel Xeon).", "levels of the glass in the DFT code, once with HSE06 and twice with dielectric-dependent PBE0, 6 runs (112 atoms): 555 to 1,049 s each on 16 vCPUs (Intel Xeon).", "melt and quench of the insulator on the channel with PET-MAD, 10 runs (284 atoms): 1,128 to 2,516 s each on 16 vCPUs (AMD EPYC).", "r²SCAN relaxation of the stack in the DFT code, 10 runs (380 atoms): 295 to 687 s each on 16 vCPUs (Intel Xeon)."]}